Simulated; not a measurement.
{"formula": "ZnB12O14(OH)10", "space_group": "P2_1/c", "property": "relaxed structure and ground state", "method": {"name": "MS2", "program": "VASP 6.6.1", "in_general": "The crystal is relaxed with density functional theory in VASP, a plane-wave PAW code, using MS2, a meta-GGA functional, with spin. DFT starts from a learned potential's guess (PET-MAD or PET-OMat) where that lies near the starting structure, and from the starting structure too where the guess goes far. A few collinear magnetic orders are tried wherever a moment survives, and the relaxation keeps the starting symmetry unless such an order lowers it. All this is at 0 K, for perfectly ordered crystals, without zero-point energy, spin–orbit coupling, a Hubbard U or long-range dispersion forces. VASP gives the energies, forces and stresses, and our own optimiser moves the atoms and the cell, with the stress corrected for the finite cutoff. In our tests, runs on one structure settled in states up to 0.17 eV per atom apart, and volumes were up to 8% too small."}, "values": {"volume_Å3_per_atom": 9.0, "density_g_per_cm3": 2.31, "formation_energy_eV_per_atom": -1.954, "band_gap_eV": 6.24, "least_direct_gap_eV": 6.24, "magnetic_order": "none"}, "structure": {"cell": {"a": 11.61, "b": 8.595, "c": 8.673, "beta": 102.24}, "sites": [["Zn", "2a", 0, 0, 0], ["H", "4e", 0.18, 0.119, 0.3532], ["H", "4e", 0.2094, 0.6369, 0.5009], ["H", "4e", 0.2587, 0.5975, 0.0591], ["H", "4e", 0.322, 0.2278, 0.6984], ["H", "4e", 0.4152, 0.0968, 0.927], ["B", "4e", 0.0218, 0.2518, 0.7549], ["B", "4e", 0.0831, 0.512, 0.2046], ["B", "4e", 0.1468, 0.2064, 0.561], ["B", "4e", 0.2803, 0.0388, 0.1382], ["B", "4e", 0.3431, 0.605, 0.8885], ["B", "4e", 0.4671, 0.6006, 0.7045], ["O", "4e", 0.0095, 0.0835, 0.7695], ["O", "4e", 0.0523, 0.2085, 0.1051], ["O", "4e", 0.0795, 0.6688, 0.2188], ["O", "4e", 0.1303, 0.2029, 0.3855], ["O", "4e", 0.159, 0.4502, 0.12], ["O", "4e", 0.1853, 0.5326, 0.5225], ["O", "4e", 0.2641, 0.2131, 0.1183], ["O", "4e", 0.2712, 0.0024, 0.2999], ["O", "4e", 0.3196, 0.6596, 0.0262], ["O", "4e", 0.3942, -0.0003, 0.1082], ["O", "4e", 0.427, 0.1421, 0.8281], ["O", "4e", 0.4411, 0.8407, 0.3409]], "relaxed_in": "MS2", "starting_structure": "a measured one from the Crystallography Open Database", "before_relaxation": {"space_group": "P2_1/c", "cell": {"a": 11.562, "b": 8.581, "c": 8.677, "beta": 102.61}, "sites": [["Zn", "2a", 0, 0, 0], ["H", "4e", 0.1726, 0.133, 0.361], ["H", "4e", 0.201, 0.619, 0.493], ["H", "4e", 0.2822, 0.594, 0.0649], ["H", "4e", 0.3103, 0.233, 0.683], ["H", "4e", 0.4172, 0.1012, 0.911], ["B", "4e", 0.0218, 0.2497, 0.7535], ["B", "4e", 0.0848, 0.5156, 0.2047], ["B", "4e", 0.147, 0.2046, 0.5599], ["B", "4e", 0.2821, 0.0395, 0.1416], ["B", "4e", 0.3512, 0.5973, 0.8976], ["B", "4e", 0.4724, 0.596, 0.7087], ["O", "4e", 0.0118, 0.0806, 0.7706], ["O", "4e", 0.0515, 0.2113, 0.1034], ["O", "4e", 0.0814, 0.6727, 0.2213], ["O", "4e", 0.1302, 0.2005, 0.3848], ["O", "4e", 0.1601, 0.4531, 0.1195], ["O", "4e", 0.1858, 0.5353, 0.5293], ["O", "4e", 0.2643, 0.2136, 0.1195], ["O", "4e", 0.2756, 0.0048, 0.3054], ["O", "4e", 0.3314, 0.6498, 0.037], ["O", "4e", 0.3965, 0.0004, 0.111], ["O", "4e", 0.4225, 0.1394, 0.8262], ["O", "4e", 0.4498, 0.8497, 0.3487]]}}, "measured": ["The calculation began from the structure of COD 1562654 (Yang et al., Journal of Solid State Chemistry, 2013, doi:10.1016/j.jssc.2013.02.017)."], "notes_on_the_results": {"notes": ["Relaxed ZnB₁₂O₁₄(OH)₁₀: space group P2_1/c, 94 atoms in the primitive cell, 9.00 Å³ per atom, 2.31 g/cm³", "Neighbours: Zn has 6 O (2 at 2.04, 2 at 2.14 and 2 at 2.15 Å) [ZnO₆ octahedron, angles 83 to 97°]. H1 and H4 have 1 O at 1.00 Å, and face 1 O at 1.60 to 1.65 Å (O–H···O 173 to 175°). H2 has 1 O at 0.97 Å, and faces 1 O at 2.15 Å (O–H···O 157°). H3 and H5 have 1 O at 0.98 Å, and face 1 O at 1.84 to 1.87 Å (O–H···O 170 to 176°). B1, B3 and B4 have 4 O at 1.42 to 1.55 Å. B2, B5 and B6 have 3 O at 1.36 to 1.39 Å. O1 and O2 have 2 B at 1.39 to 1.46 Å (117 to 118° apart) and 1 Zn at 2.04 to 2.15 Å. O3, O5, O8, O10 and O12 have 2 B at 1.36 to 1.46 Å (119 to 122° apart). O4 and O7 have 1 H at 1.00 Å and 2 B at 1.49 to 1.55 Å (B–O–B 125 to 130°). O6 has 1 H at 0.97 Å, 1 B at 1.46 Å and 1 Zn at 2.14 Å (B–O–Zn 127°). O9 and O11 have 1 H at 0.98 Å and 1 B at 1.36 to 1.37 Å.", "The strongest bonds, judged by their lengths, form layers, and the shortest contact between those is H–O at 1.65 Å. Between atoms other than H it is O–O at 2.64 Å.", "DFT ends in this structure both from the starting structure and from a learned potential's guess.", "Formation energy: −1.954 eV per atom, from hcp Zn (space group P6_3/mmc), H₂ molecules, α-rhombohedral B (space group R-3m) and O₂ molecules.", "Magnetism: no moments survive from a start with parallel spins.", "Band gap (MS2): 6.24 eV, direct, at Γ. The valence bands are as high at the zone-boundary point k = (0.5, 0, 0), to within 0.01 eV. Here k is in the reciprocal axes of the conventional cell."]}, "run_times": {"this_calculation": ["The learned potential PET-MAD, first guess at the structure, which DFT may not use (94 atoms): 59 s on 4 vCPUs (AMD EPYC).", "VASP, MS2 single point, 2 runs (94 atoms, 8 k-points, spin-polarised, light settings): 20 to 24 min each on 16 vCPUs (AMD EPYC).", "The learned potential PET-OMat, finite-difference Hessian to precondition DFT's relaxation, 3 runs (94 atoms): 39 to 46 s each on 4 vCPUs, summing to 2.1 min.", "VASP, MS2 relaxation, 2 runs (94 atoms): 2.2 h (4 k-points, 18 steps) and 3.9 h (8 k-points, 11 steps) on 16 vCPUs (AMD EPYC).", "VASP, MS2 relaxation (94 atoms, 24 k-points, 3 steps): 94 min on 32 vCPUs (AMD EPYC).", "VASP, MS2 single point with band energies (94 atoms, 12 k-points, bands at 59 k-points): 1.7 h on 16 vCPUs (AMD EPYC).", "Together these used 186 vCPU-hours."]}}